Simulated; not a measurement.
{"formula": "Y2C3", "space_group": "I-43d", "property": "Raman spectrum", "method": {"name": "harmonic modes at Γ, from force constants by perturbation theory in r²SCAN", "program": "The DFT code, with our own scripts for the modes and their symmetries", "known_error": "In our tests on 8 metals, half of 23 measured Raman lines were met within 2.1%, but three were 13 to 15% off; none of those crystals had an imaginary mode at Γ."}, "notes": ["Only a few kinds of bond are examined in naming a mode's motion, so it may also stretch others.", "The lines' areas aren't calculated.", "A negative frequency is an imaginary one.", "The k-points can move a metal's low modes far: in our tests a denser mesh raised one by half in one metal, and made a large imaginary one real in another."], "caution": "Some of these results are doubtful; see the notes after them.", "values": {"lines_allowed_by_symmetry": 13, "strongest_line_cm-1": null, "strongest_line_percent_of_area": null, "strongest_line_efficiency_1e-9_per_cm_per_sr": null, "total_efficiency_1e-9_per_cm_per_sr": null, "lines": [{"frequency_cm-1": -87, "symmetry": "T2", "kinetic_energy_and_motion": "C 83%, Y 17%; stretches Y–C"}, {"frequency_cm-1": 144, "symmetry": "T2", "kinetic_energy_and_motion": "Y 81%, C 19%"}, {"frequency_cm-1": 161, "symmetry": "T2", "kinetic_energy_and_motion": "C 67%, Y 33%; stretches Y–C"}, {"frequency_cm-1": 165, "symmetry": "E", "kinetic_energy_and_motion": "Y 99%"}, {"frequency_cm-1": 177, "symmetry": "A1", "kinetic_energy_and_motion": "Y 100%"}, {"frequency_cm-1": 179, "symmetry": "E", "kinetic_energy_and_motion": "Y 98%"}, {"frequency_cm-1": 186, "symmetry": "T2", "kinetic_energy_and_motion": "Y 71%, C 29%"}, {"frequency_cm-1": 343, "symmetry": "E", "kinetic_energy_and_motion": "C 97%; shifts C₂ groups"}, {"frequency_cm-1": 361, "symmetry": "T2", "kinetic_energy_and_motion": "C 90%; shifts C₂ groups"}, {"frequency_cm-1": 449, "symmetry": "T2", "kinetic_energy_and_motion": "C 98%; stretches Y–C"}, {"frequency_cm-1": 515, "symmetry": "T2", "kinetic_energy_and_motion": "C 98%; stretches Y–C"}, {"frequency_cm-1": 1349, "symmetry": "E", "kinetic_energy_and_motion": "C 100%; stretches C–C"}, {"frequency_cm-1": 1454, "symmetry": "A1", "kinetic_energy_and_motion": "C 100%; stretches C–C"}], "optical_modes_by_where_symmetry_allows_them": {"Raman": "2A1 + 4E", "Raman and infrared": "7T2", "neither Raman nor infrared": "2A2 + 8T1"}}, "structure": {"cell": {"a": 8.243}, "sites": [["Y", "16c", 0.0501, 0.0501, 0.0501], ["C", "24d", 0.2944, 0, 0.25]], "relaxed_in": "r²SCAN", "starting_structure": "a calculated one from the Materials Project"}, "ground_state": {"method": "r²SCAN", "program": "dft", "energy_above_hull_meV_per_atom": 70, "magnetic_order": "none"}, "notes_on_the_results": {"notes": ["In r²SCAN the crystal has no gap, so any laser would be in resonance.", "An imaginary frequency means that in r²SCAN the crystal would distort along that vibration. Moving the atoms along the vibration at 101i cm⁻¹ would lower the space group to I-4, R3 or Cc, or further, depending on how its components are combined.", "An imaginary mode, T1 at 101i cm⁻¹, isn't Raman-active, and so isn't among the lines.", "Its harmonic spectrum, by frozen waves, has a mode of 93i cm⁻¹ at Γ, so the crystal may distort at 0 K, and all of this is for the undistorted structure."]}, "run_times": {"this_property": ["r²SCAN DFPT Γ-point phonons with their ground state (20 atoms, 7×7×7 k-mesh): 11 min on 16 vCPUs (AMD EPYC)."]}}